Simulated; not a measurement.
{"material": "amorphous Sb₃₅Ge₁₇Se₄₈", "nominal_atomic_percent": {"Ge": 17.0, "Sb": 35.0, "Se": 48.0}, "how_its_cells_were_made": "A learned potential (a NEP) cooled 6 melts of about 100 atoms (starting temperature 1200 K) at 0.7 K/ps, under 0.3 GPa, and another, PET-MAD, annealed them. VASP, in r²SCAN+rVV10 without spin, then relaxed each glass's atoms and volume at 0 K. The melts were cooled under a load, which was chosen to bring six trial glasses near their measured densities. So fast a quench leaves more disorder than a real glass has, and the composition may really crystallise or unmix.", "cell": "Number 5 of 6. One cell's values scatter about the glass's.", "atoms_in_the_cell": {"Ge": 17, "Sb": 34, "Se": 47}, "structure": {"method": "A learned potential's quench, last relaxed in r²SCAN+rVV10 by our DFT code.", "cubic_cell_side_angstrom": 14.268, "positions_angstrom": {"Ge": [[11.28, 0.15, 5.48], [9.34, 11.84, 1.98], [10.49, 4.08, 12.51], [13.64, 5.8, 0.32], [12.09, 12.07, 6.32], [5.36, 8.49, 12.06], [11.41, 11.44, 11.41], [14.01, 2.38, 6.14], [0.67, 13.28, 4.82], [12.7, 2.92, 12.56], [3.65, 3.82, 2.74], [4.04, 11.92, 10.3], [9.81, 5.61, 6.27], [9.63, 9.07, 4.85], [6.65, 5.43, 11.21], [1.75, 6.94, 7.62], [10.16, 3.21, 7.0]], "Sb": [[3.11, 10.81, 1.02], [4.0, 2.96, 12.89], [11.34, 14.26, 0.17], [6.26, 0.78, 3.16], [2.69, 8.71, 13.28], [6.91, 5.38, 8.47], [7.31, 1.19, 11.98], [2.09, 4.05, 0.51], [7.98, 3.67, 13.39], [12.65, 8.19, 8.82], [8.74, 8.21, 0.08], [12.75, 2.46, 0.93], [13.33, 12.96, 12.69], [0.61, 5.52, 4.46], [6.27, 10.73, 3.78], [8.18, 2.86, 8.77], [10.24, 13.16, 9.62], [6.49, 12.57, 7.19], [2.35, 3.81, 10.66], [14.02, 9.38, 1.97], [4.32, 4.51, 7.05], [7.35, 10.26, 8.66], [1.25, 11.26, 7.79], [1.67, 1.0, 10.42], [2.58, 0.39, 13.1], [8.85, 2.27, 4.85], [14.08, 5.04, 11.76], [3.99, 0.35, 4.99], [13.11, 0.88, 10.86], [7.34, 11.36, 12.88], [4.51, 7.8, 2.57], [7.72, 13.81, 0.12], [12.5, 5.26, 9.34], [9.85, 5.19, 2.24]], "Se": [[5.83, 3.14, 2.16], [2.47, 13.36, 3.28], [1.7, 11.66, 10.33], [9.4, 2.78, 1.33], [4.67, 13.6, 8.77], [8.1, 4.81, 4.69], [4.09, 7.15, 7.5], [10.27, 10.5, 6.69], [4.83, 3.19, 9.19], [1.38, 13.81, 7.02], [11.07, 7.17, 5.02], [4.98, 9.77, 9.7], [4.42, 6.41, 11.22], [6.78, 9.8, 0.74], [2.71, 2.61, 4.57], [10.3, 9.56, 2.64], [4.66, 11.51, 5.7], [10.13, 5.2, 10.45], [8.13, 12.45, 4.17], [13.37, 0.74, 4.21], [0.07, 8.25, 13.86], [7.72, 7.74, 11.75], [0.95, 8.1, 9.53], [2.27, 9.25, 3.05], [3.94, 6.77, 0.26], [10.0, 11.11, 13.34], [11.66, 9.03, 11.08], [0.39, 7.73, 5.84], [1.5, 4.59, 7.41], [11.07, 5.99, 14.05], [1.0, 1.7, 0.98], [0.74, 11.71, 0.88], [7.84, 12.4, 10.16], [13.07, 11.62, 8.51], [11.52, 12.91, 2.37], [13.31, 6.73, 2.68], [8.89, 7.04, 7.89], [13.82, 11.17, 4.86], [7.3, 8.72, 5.2], [11.94, 1.62, 7.51], [7.62, 6.34, 1.49], [9.87, 0.79, 11.36], [4.1, 5.81, 4.06], [4.42, 12.5, 12.54], [7.02, 1.73, 6.63], [5.35, 13.63, 1.2], [12.75, 4.14, 4.97]]}}, "density": {"method": "The volume that VASP's r²SCAN+rVV10 gave after the learned potential's quench.", "known_error": "It was about 4% under the measured density in 32 chalcogenide glasses and films.", "g_per_cm3": 5.19}, "thermal_conductivity": {"method": "Calculated by the harmonic theory of Allen and Feldman, in r²SCAN+rVV10 without spin, by our plane-wave PAW DFT code. That relaxed the cell's atoms again at its volume, to 0.003 eV/Å, and found its force constants by perturbation theory, at 300 eV and Γ. They were interpolated to 4×4×4 wavevectors. The long-ranged forces of the Born charges are left out in this cell, where the filled and empty levels at that k-point, which may be a defect's, lie within 0.5 eV, and the levels there are smeared by 0.05 eV. A mode's diffusivity sums its couplings to the others by the heat flux, and we gave that sum's delta function a Gaussian's standard deviation of 0.36 meV, which is four spacings of the lower half of the modes. The modes have Bose–Einstein statistics, and the structure is frozen at every temperature. Anharmonicity, the long free paths of sound waves, any electrons' heat and a film's interfaces are left out.", "known_error": "It usually reads low, and it failed its check on changes. For about 35 chalcogenide glasses and films at room temperature, it gave a median of about 0.75 of the measured value, and 0.6 to 1.15 for eight in ten. Most bulk selenides read about 0.7, as did Ge₂Sb₂Te₅, the best-measured film, while one laboratory's films and two Te-rich glasses mostly read high. It followed the changes among bulk Ge–Ga–Se glasses, but among like tellurides it did worse than assuming none. Other temperatures are unchecked, and many such glasses soften or crystallise below 600 K.", "cautions": ["Some of these results are doubtful; see the notes after them."], "at_300_k_w_per_m_k": 0.163, "along_x_y_and_z_at_300_k_w_per_m_k": [0.16, 0.165, 0.165], "by_temperature_w_per_m_k": {"100 K": 0.15, "150 K": 0.158, "200 K": 0.161, "250 K": 0.162, "300 K": 0.163, "400 K": 0.164, "500 K": 0.164, "600 K": 0.165}, "notes_on_the_results": {"cautions": ["In this cell, some interpolated modes away from Γ are imaginary, and are left out."]}}, "run_times": ["r²SCAN+rVV10 relaxation, perturbation theory and Allen–Feldman sums in our DFT code (98 atoms): 1,018 s on 16 vCPUs (AMD EPYC)."]}